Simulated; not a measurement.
{"formula": "Cs3Mo2O8H", "space_group": "C2/m", "property": "effective masses", "method": {"name": "r²SCAN without spin–orbit coupling or phonons, as the bare bands' conductivity masses, averaged over each edge's carriers at 300 K", "program": "The DFT code and BoltzTraP2 26.3.1"}, "notes": ["A carrier's mass is the harmonic mean over directions.", "The distance to the next band is the least at one k-point, among the states within 0.1 eV of the edge.", "Coordinates of k are in the reciprocal axes of the conventional cell.", "The remaining notes are on the crystal's structure and ground state.", "In a wide-gap oxide of Ti, V, Nb, Ta, Mo or W, the gap in r²SCAN is typically 0 to 15% below the measured edge of absorption, by our tests."], "caution": "Some of these results are doubtful; see the notes after them.", "values": {"electron_mass_mₑ": 4.1, "electron_masses_by_direction_mₑ": {"along b": 3.0, "at 18° from c": 3.0, "at 18° from the normal to the bc plane": 17}, "electron_density_of_states_mass_mₑ": 4.3, "effective_density_of_conduction_states_at_300_K_per_cm3": 2.3e+20, "conduction_bottom_at": "zone-boundary point k = (1, 0, −0.5)", "distance_to_the_next_conduction_band_eV": 0.27, "hole_mass_mₑ": 11, "hole_masses_by_direction_mₑ": {"at 11° from the normal to the ab plane": 6.8, "along b": 13, "at 11° from a": 18}, "hole_density_of_states_mass_mₑ": 11, "effective_density_of_valence_states_at_300_K_per_cm3": 9.2e+20, "valence_top_at": "Γ", "distance_to_the_next_valence_band_eV": 0.0}, "structure": {"cell": {"a": 11.28, "b": 6.407, "c": 8.739, "beta": 113.89}, "sites": [["Cs", "2a", 0, 0, 0], ["Cs", "4i", 0.1995, 0, 0.6067], ["Mo", "4i", 0.4247, 0, 0.2322], ["O", "4i", 0.2799, 0, 0.261], ["O", "4i", 0.3957, 0, 0.0093], ["O", "8j", 0.0155, 0.276, 0.321], ["H", "2b", 0, 0.5, 0]], "relaxed_in": "r²SCAN", "starting_structure": "a calculated one from the Open Quantum Materials Database"}, "ground_state": {"method": "r²SCAN", "program": "dft", "energy_above_hull_meV_per_atom": 11, "magnetic_order": "none"}, "notes_on_the_results": {"on_the_method": {"known_error": "We have no test on bands as narrow as its electrons' and holes', whose masses depend strongly on the functional, and whose real carriers often hop as small polarons."}}, "run_times": {"this_property": ["r²SCAN single point with band energies, 4 runs (14 atoms, 30 k-points): from 11 s (bands at 58 k-points) to 30 s (bands at 320 k-points) on 16 vCPUs (Intel Xeon), summing to 77 s.", "r²SCAN single point with band energies, 2 runs (14 atoms, 30 k-points): 9 s (bands at 1 k-point) and 15 s (bands at 27 k-points) on 4 vCPUs (Intel Xeon).", "BoltzTraP2, band interpolation and Boltzmann transport (14 atoms, 12 bands, 334 irreducible k-points): 8 s on 4 vCPUs (AMD EPYC).", "Together these used 23 vCPU-minutes."]}}